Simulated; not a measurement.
{"formula": "MgCdGe2As4", "space_group": "I-4", "property": "point defect", "of": {"defect": "V on Mg's site"}, "method": {"name": "HSE06 supercell at one k-point, with the atoms held where r²SCAN+rVV10 left them after a search in PBEsol, and corrected for its size", "program": "VASP 6.6.1, with our DFT code for the band gap and the permittivities, our DFT code for the step to the valence-band top, and pydefect 0.10.1 for the correction", "known_error": "Twelve levels of V to Ni in five semiconductors, none an oxide or halide, lay 0.2 eV too near the valence band on average and up to 0.75. Any check of this hybrid's levels against measurement, here or in the notes, used r²SCAN's step from the supercell's highest filled level to the valence-band top. None was repeated with the hybrid's own step, which is used here. That step is calculated in our DFT code, and is taken to be the same in VASP."}, "notes": ["Charges from +3 to −3 were calculated, in a supercell of 48 atoms whose images lie 10.9 Å apart. There, at one mean-value k-point, away from Γ, VASP relaxed 36 defect structures with PBEsol, and then, with r²SCAN+rVV10, the best at each charge that the defect held. A relaxation stops, often at its first step in the second functional, once it is predicted to gain under 4 meV more in the first or 8 meV in the second, and that gain is counted. One that runs out of steps may have up to 50 meV left. The size correction (after Kumagai and Oba) uses a static permittivity of 13.7 to 13.9 by axis.", "Where V has a partly filled d or f shell, its levels are less sure, since its structures and spins come from semilocal functionals, and a hybrid too can misplace such a shell.", "Only the nearest neighbours are listed, so longer bonds may be left out."], "caution": "The crystal's structure or ground state is in some doubt; see the notes after the results.", "values": {"host_band_gap_eV": 1.11, "stable_charges": [1, 0], "transition_levels": [{"charges": "+1/0", "above_valence_band_eV": 0.49, "below_conduction_band_eV": 0.62}]}, "structure": {"cell": {"a": 5.949, "c": 11.142}, "sites": [["Mg", "2a", 0, 0, 0], ["Cd", "2c", 0, 0.5, 0.25], ["Ge", "2b", 0, 0, 0.5], ["Ge", "2d", 0, 0.5, 0.75], ["As", "8g", 0.2232, 0.2532, 0.6232]], "relaxed_in": "r²SCAN+rVV10", "starting_structure": "a calculated one from the Open Quantum Materials Database"}, "ground_state": {"method": "r²SCAN+rVV10", "program": "our DFT code", "energy_above_hull_meV_per_atom": 6, "magnetic_order": "none"}, "notes_on_the_results": {"notes": ["VASP then ran HSE06 on five of the defect's structures and on the perfect cell, with the atoms held. Those are the states that were stable in r²SCAN or might become so, with any other spin that lay lowest in PBEsol but that neither of the two could hold, and the hybrid hasn't tested any other charge. The valence-band top is the perfect cell's highest level, moved by HSE06's own step from its k-point to the true top, and the gap of 1.1 eV is HSE06's by our DFT code. The step from the perfect cell's highest filled level to the valence-band top is 0.38 eV, by two HSE06 runs in our DFT code on r²SCAN+rVV10's structures: the perfect supercell at its one k-point, and the crystal's own cell on a k-mesh. Having only one k-point shifts that level, usually downwards through the exact exchange, and counting the step from it cancels that error.", "As the Fermi level rises through the gap, the defect's charge goes from +1 to 0. (+1/0) lies 0.49 eV above the valence-band top and 0.62 eV below the conduction-band bottom. No negative state was found to be stable in the gap.", "Counting from the valence-band top, the study from r²SCAN+rVV10's energies, in the same gap, has (+1/0) at 0.61 eV.", "At a charge of +1, with two unpaired electrons and 88% of the atoms' spin on one V, it has 4 As at 2.49 Å, where Mg had 4 As at 2.60 Å. At a charge of 0, with three unpaired electrons and 90% of the atoms' spin on one V, it has 4 As at 2.48 to 2.53 Å, where Mg had 4 As at 2.60 Å.", "In HSE06 some of the charge is in a band at a charge of +3 and +2, so those are left out.", "The remaining notes are on the crystal's structure and ground state.", "At its size, the gap in r²SCAN+rVV10 is typically 20 to 40% too narrow, by our tests, and can be under half the real one."]}, "run_times": {"this_property": ["Our DFT code, r²SCAN single point, 2 runs (8 atoms): 10 s (4×4×4 k-mesh) and 13 s (200 k-points) on 4 vCPUs.", "Our DFT code, r²SCAN single point with band energies, 3 runs (8 atoms): from 9 s (128 k-points, bands at 3 k-points) to 23 s (128 k-points, bands at 97 k-points) on 4 vCPUs, summing to 45 s.", "Our DFT code, HSE06 single point with band energies (8 atoms, 75 k-points, bands at 2 k-points): 60 s on 16 vCPUs (AMD EPYC).", "Our DFT code, r²SCAN DFPT Γ-point phonons, permittivity and Born charges with their ground state (8 atoms, 200 k-points, further k-points of its own for the field's response): 2.7 min on 16 vCPUs (AMD EPYC).", "pydefect, finite-size charge corrections, 47 runs: 2 to 3 s each on 4 vCPUs, summing to 2.2 min.", "Our DFT code, HSE06 single point of the perfect supercell for the step to the valence-band top (48 atoms, 1 k-point): 25 s on 16 vCPUs (Intel Xeon).", "Our DFT code, HSE06 single point with band edges for the step to the valence-band top (8 atoms, 125 k-points): 24 s on 16 vCPUs (Intel Xeon).", "Its runs, timed or not, include those on the perfect crystal, and the semilocal search for the defect's structures."]}}